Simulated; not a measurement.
{"formula": "Y3Fe5O12", "space_group": "Ia-3d", "property": "sound speeds, the Debye temperature, and rough estimates of the thermal conductivity", "method": {"name": "Christoffel's equation for sound, starting from the crystal as relaxed in LAK", "program": "VASP 6.6.1", "in_general": "The elastic constants, from strained cells in the ground state's own method, give the speeds and the Debye temperature. Cahill's model gives the conductivity of a glass, and Slack's formula a rough one for the crystal, with no scattering calculated and the anharmonicity guessed from Poisson's ratio. In our test on 51 measured crystals, with r²SCAN's elastic constants, Slack's was typically off by a factor of 2.6, either way. The ground state's own program gives the stresses. Our own scripts fit the elastic constants to them, and apply the published formulas."}, "caution": "Some of these results are doubtful; see the notes after them.", "structure": {"cell": {"a": 12.481}, "sites": [["Y", "24c", 0.125, 0, 0.25], ["Fe", "16a", 0, 0, 0], ["Fe", "24d", 0.375, 0, 0.25], ["O", "96h", 0.0271, 0.0561, 0.6506]], "relaxed_in": "LAK", "starting_structure": "a measured one from the Crystallography Open Database"}, "values": {"longitudinal_sound_speed_of_a_polycrystal_in_km/s": null, "shear_sound_speed_of_a_polycrystal_in_km/s": null, "Debye_mean_of_the_sound_speeds_in_km/s": null, "highest_sound_speed_in_any_direction_in_km/s": null, "lowest_sound_speed_in_any_direction_in_km/s": null, "acoustic_impedance_of_a_polycrystal_in_MRayl": null, "Debye_temperature_from_the_elastic_constants_in_K": null, "least_lattice_thermal_conductivity_at_300_K_by_Cahill's_model_in_W/(m_K)": null, "lattice_thermal_conductivity_at_300_K_by_Slack's_formula_in_W/(m_K)": null}, "notes_on_the_results": {"notes": ["Sound, from the elastic constants by VASP's LAK: not settled. A strained cell lies 0.5 meV per atom lower than it would if its stress were linear in the strain, so the stresses give no reliable elastic constants. That can happen where a strain lets an open shell's orbitals or spins settle into another state, or where the crystal is near an instability."]}, "run_times": {"this_calculation": ["The learned potential PET-OMat, finite-difference Hessian to precondition DFT's relaxation, 3 runs (80 atoms): 10 to 17 s each on 4 vCPUs (Intel Xeon), summing to 44 s.", "VASP, LAK relaxation in a fixed cell for the elastic constants, 3 runs (80 atoms, 3×3×3 k-mesh, spin-polarised): from 2.0 h (2 steps) to 5.6 h (8 steps) on 32 vCPUs (AMD EPYC), summing to 12 h.", "Together these used 393 vCPU-hours."]}}